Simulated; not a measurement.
{"material": "A free film of α-PbO₂-type (Pbcn) SnO2 with (110) faces, 3 layers of cations thick, at its crystal's own lattice, bare", "series": ["A free film of a compound in the phase α-PbO₂-type (Pbcn) with (110) faces, 3 layers of cations thick, at its crystal's own lattice, bare. What changes is the compound.", "A free film of α-PbO₂-type (Pbcn) SnO2 with (110) faces, at its crystal's own lattice, bare. What changes is the thickness."], "method": "Plane-wave PAW DFT in VASP 6.6.1, with static nuclei and a 600 eV cutoff, on a neutral periodic film of Sn12O24 with 14 Å of vacuum and a dipole correction. It was cut from the crystal's r²SCAN+rVV10 structure (indexed on a cell of 4.724, 5.730 and 5.230 Å at 90.0°, 90.0° and 90.0°), with a face of 5.230 × 7.427 Å at 90.0°. Energies are on a 2×2 k-mesh that is shifted off Γ. Levels are on a 4×2 one with Γ, which can miss a band's edge, and so are HSE06's energies, as differences from r²SCAN+rVV10's. One-shot HSE06 is HSE06's energy and levels on r²SCAN+rVV10's orbitals, without self-consistency. There is no vibrational energy, substrate or electrode. The learned potential PET-MAD, with an electrostatic term of ours, relaxed 393 arrangements of a face on 2 cuts of the crystal, with the inside held, and then 15 whole films. With its steps, r²SCAN+rVV10 relaxed 1 structure. No larger cell was searched, and no other phase unless the film fell into it. Every atom was free, with no symmetry. The other functionals' values are single points on that structure and on its crystal's. By our own marks, a film keeps its phase if at most a twentieth of its middle layers' bonds break, as few are new, and as vectors they lie within 0.35 Å of the crystal's on average. A bond that moves by over 1.2 Å counts as broken.", "known_errors": ["r²SCAN+rVV10's bare surface energies, as means over Wulff shapes, against 17 measured on oxides, nearly all by calorimetry on powders: 28% off on average (our mark is 25%), and 7 are too large in size; the changes between them are 79% off (mark 50%), and 37 of 49 go the right way. This missed our marks. The measurements disagree too: monoclinic ZrO2 has 3.45 J/m² by its heat of solution (Radha et al., 2009), and 1.93 by that of adsorbing water (Drazin and Castro, 2015).", "r²SCAN+rVV10's shifts of the outer atoms, against 18 from diffraction on TiO2, Al2O3, MgO and ZnO: 64% off on average (our mark is 40%), and 12 are too large in size; 16 of 18 have the right sign. This missed our marks.", "The crystals' ionisation energies in HSE06, one-shot or self-consistent, against 9 from photoemission on oxides and GaN: 7% off on average (our mark is 10%), and 3 are too large in size; the changes between them are 71% off (mark 50%), and 24 of 27 go the right way. This missed our marks.", "A search with twice the effort, from another seed, found a lower form, by over 0.02 J/m², in 0 of 40 bare films that keep their phase. The largest gain was 0.00 J/m², or 0% of their mean surface energy.", "The records give the forms so found, but a film with no such start may have missed as much.", "In PBEsol, Quantum ESPRESSO's energies for each area differ from VASP's by 1.1% on average, in 82 of our bare films.", "On average over the 16 of our bare SnO2 films that had both, one-shot HSE06 differs from self-consistent HSE06 by 1.1% in the energy for each area, +0.05 eV (+0.6%) in the ionisation energy and +0.01 eV (+0.5%) in the gap."], "thickness_at_the_crystal's_density_nm": 1.09, "r²SCAN+rVV10_phase": "Of the 36 bonds that its middle has as cut, it has broken 0, and it has made 0 new. As vectors they lie 0.10 Å from the crystal's. The coordination there is 6.0. So it keeps its phase.", "energies": {"about": "The film's energy over that of its crystal, for the area of its two faces, so it's their mean.", "surface_energy_J_per_m2": {"r²SCAN+rVV10": 1.705, "r²SCAN": 1.497, "PBEsol": 1.34, "LDA": 1.52, "one-shot HSE06": 1.391, "spread_as_percent_of_the_main_value": 21}, "the_compound's_usual_phase": "rutile (P4₂/mnm)", "the_film's_energy_over_that_phase's_crystal_meV_per_cation": {"r²SCAN+rVV10": 730.0, "r²SCAN": 655.3, "PBEsol": 583.8, "LDA": 650.8, "one-shot HSE06": 621.7}, "its_own_crystal's_part_of_that_meV_per_cation": {"r²SCAN+rVV10": 41.3, "r²SCAN": 50.4, "PBEsol": 42.4, "LDA": 36.8, "one-shot HSE06": 59.5}}, "r²SCAN+rVV10_stress": {"about": "The film's stress beyond its crystal's, as the mean of its two faces. It's positive where a face would shrink, and x is along the cell's first axis.", "surface_stress_N_per_m": {"xx": -1.7, "yy": -0.95, "xy": 0.0}}, "levels_eV": {"the_top's_vacuum_over_the_bottom's": {"r²SCAN+rVV10": 0.0, "r²SCAN": 0.0, "PBEsol": 0.0, "LDA": 0.0}, "about_the_edges": "Against the vacuum beside each face. The film's own edges are its last filled and first empty levels, wherever in the film they lie. The crystal's edges are those of the bulk, placed by the mean potential at the middle layers' cations, so they leave out surface states and confinement.", "the_film's_own_edges": {"r²SCAN+rVV10": {"top": {"ionisation_energy": 7.48, "electron_affinity": 5.73}, "bottom": {"ionisation_energy": 7.48, "electron_affinity": 5.74}, "gap": 1.74}, "one-shot HSE06": {"top": {"ionisation_energy": 8.34, "electron_affinity": 5.54}, "bottom": {"ionisation_energy": 8.35, "electron_affinity": 5.54}, "gap": 2.81}}, "the_crystal's_edges": {"r²SCAN+rVV10": {"top": {"ionisation_energy": 7.91, "electron_affinity": 5.81}, "bottom": {"ionisation_energy": 7.91, "electron_affinity": 5.81}, "gap": 2.1}, "one-shot HSE06": {"top": {"ionisation_energy": 8.77, "electron_affinity": 5.6}, "bottom": {"ionisation_energy": 8.77, "electron_affinity": 5.6}, "gap": 3.17}}}, "r²SCAN+rVV10_structure": {"about": "Coordinations are Hoppe's effective ones, with their weighted bond lengths. An anion's charge is Bader's, with its hydrogens'. A face's anions are those down to 1.2 Å under its outer layer of cations.", "space_group_within_0.05_A": "P2_1/c", "its_cut_leaves_two_like_faces": true, "the_crystal": {"coordination": 6.0, "bond_A": 2.063, "bader_charge_e": 2.6, "anions": ["8 O on 3 cations at 2.07 Å, -1.30 e"]}, "layers_of_cations_from_the_top": {"coordination": [5.4, 6.0, 5.4], "bond_A": [2.046, 2.057, 2.046], "bader_charge_e": [2.52, 2.59, 2.52]}, "spacings_between_them_A": [3.612, 3.612], "their_changes_from_the_crystal's_percent": [-0.9, -0.9], "each_face's_anions_and_any_foreign_ones_inside": {"top": ["2 O on 2 cations at 2.00 Å, -1.19 e", "4 O on 3 cations at 2.06 Å, -1.27 e"], "bottom": ["2 O on 2 cations at 2.00 Å, -1.19 e", "4 O on 3 cations at 2.06 Å, -1.27 e"]}, "cell_A": [[5.23, 0.0, 0.0], [0.0, 7.427, 0.0], [0.0, 0.0, 23.7]], "fractional_positions": {"O": "0.5575 0.3529 0.7052; 0.9435 0.8529 0.7052; 0.0755 0.4777 0.6760; 0.4255 0.9777 0.6760; 0.5744 0.6674 0.6369; 0.9266 0.1674 0.6369; 0.4272 0.2946 0.5971; 0.0738 0.7947 0.5971; 0.9200 0.4502 0.5542; 0.5810 0.9502 0.5542; 0.0800 0.0856 0.5198; 0.4210 0.5856 0.5198; 0.5800 0.2708 0.4802; 0.9210 0.7708 0.4802; 0.0810 0.4061 0.4458; 0.4200 0.9061 0.4458; 0.5739 0.5617 0.4029; 0.9271 0.0617 0.4029; 0.0743 0.6891 0.3631; 0.4265 0.1891 0.3631; 0.5755 0.8788 0.3240; 0.9254 0.3788 0.3240; 0.4434 0.5036 0.2948; 0.0575 0.0036 0.2948", "Sn": "0.2657 0.2270 0.6722; 0.2353 0.7270 0.6722; 0.7449 0.4204 0.6325; 0.7561 0.9204 0.6325; 0.2481 0.3309 0.5225; 0.2529 0.8309 0.5225; 0.7529 0.5254 0.4775; 0.7481 0.0254 0.4775; 0.2560 0.4361 0.3675; 0.2449 0.9361 0.3674; 0.7352 0.6294 0.3278; 0.7657 0.1294 0.3278"}}, "run_times": ["a crystal's r²SCAN+rVV10 relaxation in VASP, with steps from PET-MAD, 2 runs (6 to 12 atoms): 398 to 861 s each on 16 vCPUs (AMD EPYC).", "a search of the faces with the learned potential PET-MAD, 3 runs (36 atoms): 97 to 256 s each on 16 vCPUs (AMD EPYC, Intel Xeon).", "a film's r²SCAN+rVV10 relaxation in VASP, with steps from PET-MAD (36 atoms): 957 s on 16 vCPUs (AMD EPYC).", "relaxations with the learned potential PET-MAD (36 atoms): 18 s on 8 vCPUs (AMD EPYC).", "a film's single points in VASP, in r²SCAN+rVV10, r²SCAN, PBEsol and the LDA, with Bader's charges by critic2 (36 atoms): 1,090 s on 16 vCPUs (AMD EPYC).", "a film's one-shot HSE06 single point in VASP, after one in r²SCAN+rVV10 (36 atoms): 989 s on 16 vCPUs (AMD EPYC).", "a crystal's single points in VASP, in r²SCAN+rVV10, r²SCAN, PBEsol and the LDA, with Bader's charges by critic2 (12 atoms): 694 s on 8 vCPUs (AMD EPYC).", "a crystal's one-shot HSE06 single point in VASP, after one in r²SCAN+rVV10, 3 runs (6 to 12 atoms): 343 to 793 s each on 16 vCPUs (AMD EPYC).", "a crystal's single points in VASP, in r²SCAN+rVV10, r²SCAN, PBEsol and the LDA, with Bader's charges by critic2, 2 runs (6 to 12 atoms): 265 to 864 s each on 16 vCPUs (Intel Xeon)."]}